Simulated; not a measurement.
{"material": "amorphous SiO₂/largely crystalline HfO₂ with an oxide layer of 75% Eu and 25% Ga", "family": "dipole layers between amorphous silica and largely crystalline hafnia", "design": {"dopant": "Ga", "codopant": "Eu", "share": 75}, "added_cations_1e14_per_cm2": {"Eu": 5.44, "Ga": 1.81}, "method": "Learned potentials made this structure. NEP89 quenched the two films, and PET-MAD relaxed them, and then, with every mass set to 25 u, melted the middle of the stack at 5000 K, held it at 3200 K for 4.5 ps, cooled it to 1400 K in 9 ps and then to 100 K, and relaxed it. r²SCAN in VASP at 420 eV (PAW, Γ point, dipole correction) then relaxed it for up to 12 steps, towards 0.12 eV/Å. Atoms tagged 0 stayed where the potentials put them, and those tagged 2 moved as one body. A threshold shift is the vacuum step of a blank, which is the same stack with a layer of HfO₂, less this stack's. The learned potential is poor for open 4f shells, so it melted Y in place of Eu, and only the DFT relaxation tells the two apart. There Eu is trivalent, with its 4f electrons held in the core, so their levels are left out of the gap. Our DFT code has no PAW file of Eu, Gd or Yb with 4f in the core, so VASP calculated these cells. The undoped ones are our DFT code's.", "check_against_measurements": "This method missed its check: for six elements, differences between mean shifts were 0.32 V off, where 0.25 was allowed and predicting no change gives 0.44. That supports a large change's direction, and not its size. The other quantities are unchecked. No measured shift was compared for Eu. No measured shift was compared for Ga.", "limits": "There is no silicon channel, gate metal or fixed charge, and the layer was put at the interface by hand. The potentials have no explicit long-range electrostatics. PET-MAD's energies favour large dipoles more than r²SCAN's do, so it probably exaggerates differences between layers. The slab's free faces can set its gap. The melt's height is fixed by an assumed volume for each oxide, which the added thickness mostly repeats.", "note": "This is one small glass. Its step scatters from glass to glass by 0.6 to 1.2 V, depending on the layer, so only the mean of many is a prediction. A state's shares are of its weight inside VASP's PAW spheres, and another division would give other shares.", "zero_of_the_shifts": "The blank only adds HfO₂ to HfO₂, which should shift nothing, yet its vacuum step lies 0.26 ± 0.05 V from that of the stack with no layer, for an unknown cause. So the zero of these shifts is unsure by about that much, and those from the blank were mostly more negative than the measured ones.", "threshold_shift_of_all_cells_V": {"mean": -0.338, "standard_error": 0.074, "cells": 128, "mean_from_the_stack_with_no_layer": -0.073}, "r2SCAN": {"vacuum_step_hafnia_less_silica_eV": -0.358, "slab_gap_eV": 3.987, "highest_filled_state_shares": {"O": 0.87, "Si": 0.0, "Hf": 0.03, "Eu": 0.08, "Ga": 0.02}, "lowest_empty_state_shares": {"O": 0.43, "Si": 0.19, "Hf": 0.03, "Eu": 0.09, "Ga": 0.26}, "threshold_shift_V": -1.011, "largest_force_left_eV_per_angstrom": 0.496, "dopants": {"Eu": {"effective_coordination_number": 5.33, "oxygen_bond_angstrom": 2.308, "share_of_its_oxygens_on_Si": 0.43, "share_of_its_oxygens_on_Hf": 0.48}, "Ga": {"effective_coordination_number": 3.64, "oxygen_bond_angstrom": 1.866, "share_of_its_oxygens_on_Si": 0.38, "share_of_its_oxygens_on_Hf": 0.38}}, "Si_O_Si_bridges": 40, "oxygens_on_one_Si": 15, "O_O_bonds": 0}, "structure_from_the_learned_potentials": {"cell_angstrom": [10.5, 10.5, 29.0], "elements": "O O Si O O O O Si Si O O Si O O O Si O O Si Si Si O O Si O O O Si O O Si Si O O O O O Si Si O O O Si Si O O Si O O Si O O O O O O O O O Si O Si Si O O O O Si Si O O Si Hf O O O Hf Hf O O O Hf O Hf O Hf Hf O O Hf Hf O O O O Hf O O O O Hf Hf O Hf Hf O O O O O O O O O Hf Hf Hf Hf O O O O O Hf O O Hf O O O O Hf O O O Hf Hf O O O Hf O O O O O O Eu O Ga Eu Eu O O Eu Eu O O Ga O Eu O O O", "tags": "10001011101011000110110111110011001110110101000100010101111001010000100011221212111121222222212221121212211211221112122212211111111212221122122111111111111111111111", "positions_angstrom": [[8.808, 4.958, 11.798], [0.514, 7.755, 7.934], [7.578, 5.099, 5.972], [5.448, 2.96, 7.327], [2.282, 9.694, 12.897], [6.96, 9.418, 5.755], [2.415, 9.743, 15.543], [0.343, 1.691, 15.317], [2.788, 0.452, 9.42], [1.35, 4.02, 5.388], [4.04, 0.719, 14.228], [0.034, 3.964, 6.372], [1.374, 1.163, 9.781], [4.764, 8.796, 12.407], [3.249, 5.728, 5.618], [6.077, 6.374, 8.226], [7.47, 6.648, 5.399], [9.807, 6.196, 9.614], [10.332, 1.039, 10.178], [3.808, 7.034, 6.382], [5.0, 4.99, 10.644], [5.925, 4.374, 11.763], [5.039, 7.69, 5.554], [9.724, 9.64, 16.344], [1.346, 1.763, 16.569], [9.832, 2.367, 10.865], [7.327, 1.97, 10.164], [9.734, 6.172, 11.238], [6.71, 7.757, 7.659], [0.316, 5.029, 7.564], [7.518, 0.609, 9.41], [3.317, 9.183, 11.772], [4.504, 6.445, 7.756], [2.979, 3.756, 7.459], [7.481, 2.582, 13.078], [3.574, 10.39, 10.712], [3.763, 7.4, 14.428], [4.164, 3.02, 8.284], [5.118, 7.958, 13.797], [0.061, 9.957, 17.728], [4.05, 3.232, 5.136], [1.951, 6.049, 9.353], [5.555, 2.891, 5.72], [2.508, 0.167, 14.176], [9.461, 0.794, 8.566], [3.743, 1.508, 8.692], [9.966, 0.881, 7.037], [7.693, 9.756, 10.277], [0.534, 10.145, 6.724], [2.902, 4.169, 5.868], [2.411, 9.718, 8.464], [8.063, 9.659, 12.953], [6.595, 4.036, 5.208], [3.618, 5.623, 11.305], [0.008, 2.388, 6.76], [10.035, 10.171, 11.017], [9.109, 7.679, 11.677], [5.921, 6.099, 9.805], [2.584, 7.976, 11.011], [0.559, 6.25, 8.575], [9.084, 4.483, 5.807], [8.726, 9.292, 11.523], [1.488, 8.949, 7.378], [4.496, 3.854, 9.601], [8.576, 0.774, 6.227], [6.12, 1.372, 5.545], [6.996, 5.216, 7.508], [7.029, 0.372, 6.481], [2.256, 6.4, 10.914], [2.605, 8.134, 6.492], [6.599, 0.377, 8.106], [6.583, 7.89, 6.035], [1.866, 2.183, 18.401], [3.02, 0.456, 18.273], [6.56, 5.584, 23.856], [1.641, 0.336, 22.05], [4.458, 3.86, 19.742], [2.752, 9.083, 22.332], [0.339, 1.882, 19.665], [9.418, 3.835, 21.852], [8.346, 5.693, 15.194], [1.714, 5.458, 18.296], [1.014, 7.395, 18.34], [9.595, 3.77, 19.719], [4.117, 2.086, 23.821], [1.826, 9.23, 18.618], [0.165, 0.333, 23.438], [4.171, 0.337, 21.856], [9.366, 2.086, 23.812], [2.755, 2.086, 22.341], [8.002, 5.584, 22.329], [9.364, 5.589, 23.808], [6.561, 9.079, 23.857], [3.052, 2.183, 20.218], [1.308, 2.084, 23.864], [5.416, 0.331, 23.441], [4.168, 3.833, 21.857], [0.378, 9.187, 20.111], [8.182, 0.373, 18.344], [6.887, 3.832, 22.05], [4.448, 7.454, 19.586], [5.415, 7.331, 23.435], [3.46, 8.336, 17.829], [5.416, 3.832, 23.442], [8.003, 2.083, 22.334], [5.55, 5.654, 20.009], [3.024, 5.648, 19.953], [1.638, 3.834, 22.051], [5.713, 4.194, 17.925], [5.677, 10.477, 18.07], [9.415, 7.333, 21.845], [6.888, 0.333, 22.047], [0.255, 5.532, 19.905], [5.525, 2.113, 19.607], [9.64, 4.643, 16.26], [0.163, 3.834, 23.44], [7.181, 9.02, 18.48], [2.752, 5.586, 22.335], [1.307, 5.587, 23.858], [9.419, 0.338, 21.85], [8.498, 7.196, 18.372], [4.166, 7.332, 21.851], [6.56, 2.08, 23.861], [4.504, 0.339, 19.761], [5.624, 9.041, 20.032], [8.362, 2.163, 20.208], [9.544, 0.328, 19.762], [6.208, 1.282, 15.844], [0.492, 3.823, 18.09], [5.959, 7.338, 18.099], [3.067, 9.096, 20.238], [0.163, 7.334, 23.432], [8.329, 9.042, 20.181], [1.634, 7.334, 22.04], [4.118, 9.082, 23.807], [8.002, 9.083, 22.327], [7.046, 5.673, 18.632], [8.221, 5.37, 20.232], [6.886, 7.333, 22.039], [1.309, 9.081, 23.857], [9.901, 7.374, 19.797], [9.367, 9.085, 23.802], [4.116, 5.587, 23.812], [5.163, 4.221, 15.097], [0.838, 6.117, 11.727], [8.412, 4.094, 17.913], [0.711, 5.754, 16.345], [6.852, 1.998, 17.778], [6.338, 6.913, 13.569], [8.242, 3.095, 11.484], [4.518, 10.173, 16.259], [6.386, 0.805, 13.813], [5.874, 9.073, 14.789], [1.307, 1.267, 14.076], [2.059, 7.491, 15.713], [6.695, 4.684, 13.742], [8.154, 9.108, 16.509], [10.323, 8.45, 15.405], [4.386, 4.613, 16.605], [9.673, 0.57, 15.545], [8.093, 7.927, 14.594], [10.056, 3.096, 15.151], [3.189, 3.691, 18.067], [3.229, 5.951, 16.953]]}, "structure_after_r2SCAN": {"cell_angstrom": [10.5, 10.5, 29.0], "elements": "O O Si O O O O Si Si O O Si O O O Si O O Si Si Si O O Si O O O Si O O Si Si O O O O O Si Si O O O Si Si O O Si O O Si O O O O O O O O O Si O Si Si O O O O Si Si O O Si Hf O O O Hf Hf O O O Hf O Hf O Hf Hf O O Hf Hf O O O O Hf O O O O Hf Hf O Hf Hf O O O O O O O O O Hf Hf Hf Hf O O O O O Hf O O Hf O O O O Hf O O O Hf Hf O O O Hf O O O O O O Eu O Ga Eu Eu O O Eu Eu O O Ga O Eu O O O", "tags": "10001011101011000110110111110011001110110101000100010101111001010000100011221212111121222222212221121212211211221112122212211111111212221122122111111111111111111111", "positions_angstrom": [[8.915, 5.072, 11.822], [0.514, 7.755, 7.934], [7.578, 5.099, 5.972], [5.448, 2.96, 7.327], [2.462, 9.64, 12.983], [6.96, 9.418, 5.755], [2.664, 10.047, 15.53], [0.664, 2.019, 15.118], [2.76, 0.477, 9.402], [1.35, 4.02, 5.388], [4.256, 0.841, 13.977], [0.034, 3.964, 6.372], [1.376, 1.27, 9.65], [4.967, 8.953, 12.219], [3.249, 5.728, 5.618], [6.077, 6.374, 8.226], [7.47, 6.648, 5.399], [9.84, 6.209, 9.631], [10.355, 1.194, 10.105], [3.808, 7.034, 6.382], [5.1, 4.95, 10.629], [6.15, 4.292, 11.627], [5.039, 7.69, 5.554], [10.014, 10.006, 16.159], [1.683, 2.128, 16.358], [9.864, 2.604, 10.611], [7.389, 1.736, 10.321], [9.866, 6.242, 11.254], [6.71, 7.757, 7.659], [0.316, 5.029, 7.564], [7.634, 0.505, 9.361], [3.435, 9.211, 11.756], [4.504, 6.445, 7.756], [2.979, 3.756, 7.459], [7.789, 2.731, 13.044], [3.484, 10.463, 10.734], [4.044, 7.468, 14.137], [4.164, 3.02, 8.284], [5.4, 8.066, 13.565], [0.393, 10.257, 17.527], [4.05, 3.232, 5.136], [1.976, 6.074, 9.34], [5.555, 2.891, 5.72], [2.73, 0.335, 14.079], [9.461, 0.794, 8.566], [3.743, 1.508, 8.692], [9.966, 0.881, 7.037], [7.873, 9.59, 10.109], [0.534, 10.145, 6.724], [2.902, 4.169, 5.868], [2.411, 9.718, 8.464], [8.194, 9.808, 12.795], [6.595, 4.036, 5.208], [3.715, 5.565, 11.29], [0.008, 2.388, 6.76], [10.115, 10.351, 10.982], [9.35, 7.785, 11.674], [5.95, 6.113, 9.8], [2.749, 7.956, 11.024], [0.559, 6.25, 8.575], [9.084, 4.483, 5.807], [8.879, 9.35, 11.423], [1.488, 8.949, 7.378], [4.542, 3.844, 9.586], [8.576, 0.774, 6.227], [6.12, 1.372, 5.545], [6.996, 5.216, 7.508], [7.029, 0.372, 6.481], [2.375, 6.39, 10.892], [2.605, 8.134, 6.492], [6.599, 0.377, 8.106], [6.583, 7.89, 6.035], [2.304, 2.592, 18.16], [3.442, 0.874, 18.038], [7.068, 6.012, 23.613], [2.149, 0.764, 21.807], [4.913, 4.296, 19.51], [3.26, 9.51, 22.089], [0.811, 2.256, 19.404], [9.926, 4.262, 21.608], [8.666, 5.938, 15.101], [2.128, 5.881, 18.106], [1.478, 7.812, 18.092], [10.032, 4.179, 19.506], [4.626, 2.514, 23.577], [2.271, 9.641, 18.354], [0.674, 0.76, 23.194], [4.679, 0.764, 21.613], [9.874, 2.513, 23.568], [3.263, 2.513, 22.098], [8.51, 6.011, 22.085], [9.873, 6.016, 23.564], [7.069, 9.506, 23.613], [3.51, 2.605, 19.975], [1.817, 2.512, 23.621], [5.924, 0.758, 23.198], [4.676, 4.26, 21.614], [0.879, 9.621, 19.875], [8.588, 0.783, 18.164], [7.395, 4.259, 21.806], [4.912, 7.889, 19.385], [5.923, 7.758, 23.191], [3.959, 8.74, 17.688], [5.924, 4.259, 23.199], [8.512, 2.51, 22.091], [6.014, 6.074, 19.799], [3.481, 6.064, 19.728], [2.146, 4.261, 21.808], [6.127, 4.668, 17.7], [6.099, 10.877, 17.893], [9.924, 7.76, 21.602], [7.396, 0.76, 21.804], [0.698, 5.966, 19.662], [5.946, 2.551, 19.319], [10.034, 4.921, 16.101], [0.671, 4.261, 23.196], [7.615, 9.442, 18.338], [3.26, 6.013, 22.091], [1.816, 6.014, 23.615], [9.928, 0.765, 21.606], [8.942, 7.62, 18.196], [4.674, 7.759, 21.607], [7.069, 2.508, 23.617], [4.93, 0.774, 19.536], [6.094, 9.468, 19.841], [8.863, 2.578, 19.999], [10.006, 0.741, 19.531], [6.487, 1.463, 15.549], [0.926, 4.222, 17.885], [6.416, 7.761, 17.899], [3.526, 9.538, 19.998], [0.671, 7.761, 23.188], [8.832, 9.463, 19.97], [2.143, 7.762, 21.796], [4.626, 9.509, 23.564], [8.51, 9.51, 22.083], [7.493, 6.091, 18.426], [8.679, 5.755, 20.0], [7.394, 7.76, 21.796], [1.818, 9.508, 23.613], [10.384, 7.828, 19.561], [9.875, 9.512, 23.559], [4.624, 6.014, 23.569], [5.443, 4.417, 14.966], [0.963, 6.139, 11.721], [8.832, 4.47, 17.727], [1.016, 6.115, 16.169], [7.234, 2.374, 17.425], [6.64, 7.064, 13.29], [8.292, 3.214, 11.381], [4.891, 10.364, 16.119], [6.554, 0.962, 13.483], [6.128, 9.151, 14.6], [1.568, 1.451, 13.88], [2.267, 7.791, 15.362], [7.047, 4.847, 13.647], [8.441, 9.491, 16.345], [10.559, 8.826, 15.166], [4.728, 5.043, 16.426], [9.957, 0.959, 15.41], [8.365, 8.163, 14.492], [10.431, 3.444, 14.894], [3.605, 4.121, 17.852], [3.56, 6.388, 16.713]]}, "run_times": ["melt and quench of 2 cells with the learned potential PET-MAD, 64 runs (164 atoms): 2,820 to 4,438 s each on 4 vCPUs (AMD EPYC, Intel Xeon).", "r²SCAN relaxation in VASP, 128 runs (164 atoms): 998 to 4,667 s each on 16 vCPUs (AMD EPYC, Intel Xeon).", "HSE06 single point in VASP, 4 runs (164 atoms): 1,735 to 1,908 s each on 16 vCPUs (AMD EPYC, Intel Xeon)."]}